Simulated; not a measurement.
{"formula": "Cs2PbCoBr6", "space_group": "C2/m", "property": "electric field gradients and quadrupole couplings", "method": {"name": "r²SCAN+U+rVV10 (U = 2.3 eV on Co)", "program": "dft", "known_error": "In our tests on 74 crystals, none a known magnet or with a U, 83 quadrupole couplings lay typically 10% from the measured ones, but small ones can be far off, and in four salts with nearly degenerate d orbitals Fe's Mössbauer splittings were mostly 1.6 to 3 times too large."}, "notes": ["The gradients are for atoms at rest. Vzz is the tensor's principal value of largest size. A coupling is the size of eQVzz/h, for the isotope's tabulated quadrupole moment Q (Stone, IAEA, INDC(NDS)-0833, 2021). A site's number counts its element's sites in the structure's order.", "Spin–orbit coupling is left out, which can move the gradients at and beside Pb. In our tests it moved some heavy elements' by next to nothing, and Bi's in Bi₂Se₃ by over half.", "We haven't compared a gradient at Pb with measurement, so the known error doesn't cover it.", "The gradients are those of the magnetic state, whose order, uneven filling of the orbitals or slight distortion can give a site a gradient or an asymmetry that the structure's symmetry forbids. Where it makes a site's atoms differ, the largest is given. An NQR line leaves out the hyperfine field of that order, which would split it.", "The remaining notes are on the crystal's structure and ground state.", "In our tests on five chlorides and bromides, the gap in r²SCAN with a U was up to 1.5 eV too narrow.", "r²SCAN+U+rVV10 can choose the wrong magnetic order, or give one to a crystal that really has none.", "With a U, an order of the d orbitals can distort a crystal far more than it really does."], "caution": "The crystal's structure or ground state is in some doubt; see the notes after the results.", "structure": {"cell": {"a": 13.145, "b": 7.625, "c": 7.029, "beta": 95.8}, "sites": [["Cs", "4i", 0.3292, 0, 0.2628], ["Pb", "2a", 0, 0, 0], ["Co", "2c", 0, 0, 0.5], ["Br", "4i", 0.1696, 0, 0.7503], ["Br", "8j", 0.0817, 0.2474, 0.3048]], "relaxed_in": "r²SCAN+U+rVV10 (U = 2.3 eV on Co)", "starting_structure": "a calculated one from the Alexandria database"}, "values": {"sites": {"Cs": {"Vzz_1e21_V_per_m2": 3.4, "asymmetry": 0.37, "isotope": "133Cs", "quadrupole_coupling_size_MHz": 0.282, "highest_NQR_line_MHz": 0.06}, "Pb": {"Vzz_1e21_V_per_m2": -8.02, "asymmetry": 0.35}, "Co": {"Vzz_1e21_V_per_m2": 7.77, "asymmetry": 0.07, "isotope": "59Co", "quadrupole_coupling_size_MHz": 78.9, "highest_NQR_line_MHz": 16.9}, "Br1": {"Vzz_1e21_V_per_m2": -12.4, "asymmetry": 0.47, "Vzz_axis": "along b", "isotope": "79Br", "quadrupole_coupling_size_MHz": 92.6, "highest_NQR_line_MHz": 48.0}, "Br2": {"Vzz_1e21_V_per_m2": -12.1, "asymmetry": 0.53, "Vzz_axis": "at 90° to its shortest bond (to Co)", "isotope": "79Br", "quadrupole_coupling_size_MHz": 90.2, "highest_NQR_line_MHz": 47.2}}}, "ground_state": {"method": "r²SCAN+U+rVV10", "program": "dft", "energy_above_hull_meV_per_atom": 40, "magnetic_order": "antiferromagnetic"}, "notes_on_the_results": {"notes": ["By Löwdin's projections, Br1's p orbital along the axis of Vzz holds 1.88 electrons, and the two across it 1.79 each on average; Br2's p orbital along the axis of Vzz holds 1.87 electrons, and the two across it 1.78 each on average. These counts move charge from anions to cations, so they compare only between sites with like neighbours, and to about 0.03 electron. In our tests an imbalance of under 0.2 electron followed the gradient poorly.", "The remaining notes are on the crystal's structure and ground state.", "The crystal's relaxation began in space group P-3m1 with 10 atoms in the primitive cell, and didn't keep that symmetry.", "The spins lie 7.0 Å or more apart and hardly couple, so they would be paramagnetic at all but the lowest temperatures.", "The electrons with a U may settle in several states, and this is the lowest that a search found in this cell."]}, "run_times": {"this_property": ["r²SCAN+U+rVV10 single point with electric field gradients (20 atoms, 72 k-points, spin-polarised): 3.0 min on 16 vCPUs (Intel Xeon).", "r²SCAN+U+rVV10 single point (20 atoms, 72 k-points, spin-polarised): 51 s on 16 vCPUs (AMD EPYC).", "Together these used 62 vCPU-minutes."]}}